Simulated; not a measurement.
{"formula": "Ti3SnO7", "space_group": "P2_1/m", "property": "point defect", "of": {"defect": "Ti vacancy", "site": ["Ti", "2e", 0.7497, 0.25, 0.156]}, "method": {"name": "r²SCAN supercell at one k-point, searched from several starting structures in PBEsol, corrected for its size, and set against HSE06's band edges", "program": "VASP 6.6.1, with our DFT code for the band edges and the permittivity, and pydefect 0.10.1 for the correction"}, "notes": ["Only the nearest neighbours are listed, so longer bonds may be left out.", "The remaining notes are on the crystal's structure and ground state.", "The gap in r²SCAN is typically 20 to 30% too narrow, by our tests."], "caution": "Some of these results are doubtful; see the notes after them.", "structure": {"cell": {"a": 6.561, "b": 3.779, "c": 10.748, "beta": 97.94}, "sites": [["Ti", "2e", 0.0485, 0.25, 0.3951], ["Ti", "2e", 0.1942, 0.25, 0.0649], ["Ti", "2e", 0.7497, 0.25, 0.156], ["Sn", "2e", 0.5007, 0.25, 0.6385], ["O", "2e", 0.0688, 0.25, 0.2169], ["O", "2e", 0.2397, 0.25, 0.8818], ["O", "2e", 0.3422, 0.25, 0.4505], ["O", "2e", 0.458, 0.25, 0.1235], ["O", "2e", 0.7484, 0.25, 0.3271], ["O", "2e", 0.8567, 0.25, 0.9806], ["O", "2e", 0.9684, 0.25, 0.5727]], "relaxed_in": "r²SCAN", "starting_structure": "a guess, made by putting other elements into another crystal's structure, and relaxing or resizing it with learned potentials"}, "values": {"stable_charges": null, "transition_levels": null, "formation_energy_with_fermi_level_at_valence_band_top_eV": null, "formation_energy_with_fermi_level_in_mid_gap_eV": null}, "ground_state": {"method": "r²SCAN", "program": "our DFT code", "energy_above_hull_meV_per_atom": 36, "magnetic_order": "none"}, "notes_on_the_results": {"notes": ["By its imaginary polar vibration the perfect crystal would distort at 0 K, and these numbers are for the undistorted form.", "Charges from +2 to −4 were calculated, in a supercell of 88 atoms whose images lie 10.0 Å apart. There, at one mean-value k-point, away from Γ, VASP relaxed 56 defect structures with PBEsol, and then, with r²SCAN, the best at each charge that the defect held. A relaxation stops, often at its first step in the second functional, once it is predicted to gain under 4 meV more in the first or 8 meV in the second, and that gain is counted. One that runs out of steps may have up to 50 meV left. The size correction (after Kumagai and Oba) uses a static permittivity taken as 35 to over 200 by axis. In our DFT code's perturbation theory with r²SCAN a polar vibration is imaginary, at 79i cm⁻¹, so the crystal has no static permittivity of its own, and that vibration is taken as real and very soft. Of three sites it is on the one that is lowest at a charge of −4, by 0.32 and 0.45 eV in PBEsol. Its other charges were started only there, and on another site its levels may differ.", "The band edges are HSE06's, by our DFT code, 2.5 eV apart. Aligned by the mean electrostatic potential, HSE06's valence-band top lies 0.32 eV below r²SCAN's, and its conduction-band bottom 0.55 eV above r²SCAN's, whose gap is 1.65 eV with the supercell's settings. These values leave out spin–orbit coupling, which hardly changes the ground state's gap. Unless it is said below, a deep level stays put while those edges move, so its depth changes by that edge's shift.", "The defect's levels aren't settled, since at a charge of +1 the whole cell rearranged. Started from the same rearrangement, the perfect supercell gains nothing that matters in PBEsol, so the rearrangement is the defect's own, and reaches too far for this cell.", "The study goes on without counting those runs of the defect, so none of the numbers below is settled. That leaves no calculated state at a charge of +1, though one there may be stable. It may lie far lower, so any formation energy below may be far too high, and any charge beyond those that were calculated is a guess. As the Fermi level rises through the gap, the defect's charge goes from 0 to −2, then −4. (0/−2) lies 0.96 eV above the valence-band top and 1.56 eV below the conduction-band bottom. It takes more than one electron at once (negative U), and there the charge −1 lies 0.23 eV higher. (−2/−4) lies 1.07 eV above the valence-band top and 1.45 eV below the conduction-band bottom. It takes more than one electron at once (negative U), and there the charge −3 lies 0.26 eV higher with its hole self-trapped (and its self-interaction taken out).", "At a charge of −4, its 6 nearest O (at first 1.84 to 2.11 Å away) move about 0.15 Å outwards. At a charge of −2, one O atom nearby moves 1.1 Å, and then has 1 Ti at 1.79 Å and 1 Sn at 2.06 Å, while one other O atom moves 0.7 Å towards the site. At a charge of 0, one O atom nearby moves 1.2 Å, and then has 1 Ti at 1.78 Å and 1 Sn at 2.06 Å, while one other O atom moves 0.7 Å towards the site.", "Formation energy, not settled: 2.42 eV with the Fermi level in mid-gap (3.40 eV at the valence-band top and −2.63 eV at the conduction-band bottom), under the conditions of growth that favour the defect most, with a chemical potential, counted from the element at 0 K, of −4.37 eV for Ti, in equilibrium with elemental Sn, solid SnO₂ from the Materials Project and solid TiO₂ from the Materials Project. Where the energy is below zero, the defect would form until it had moved the Fermi level. These energies put the crystal 36 meV per atom above its competing phases of other formulas, so it is taken as level with them, which narrows the chemical potentials' range or fixes them.", "At a charge of 0 the defect can capture an electron from the conduction-band bottom, which frees 1.33 eV. Its luminescence isn't settled, since with the atoms held the charge of −1 didn't stay on the defect, so these numbers are only for information. The atoms then move, by 3.3 amu^½ Å in mass-weighted distance, and give 0.89 eV to phonons, so the emission peaks at 0.44 eV. Of that relaxation, 0.12 eV is the correction for the cell's size, mostly for the ions' polarisation beyond it. The motion and its forces are only those within the cell. By the forces that set off that motion, the phonons' mean energy is 44 meV, and so the Huang–Rhys factor is 20. That makes the band 0.47 eV wide at half its height in the cold, and 0.56 eV at 300 K. The two states' parabolas cross 0.05 eV up, which is the classical barrier to capture without light. Any error in HSE06's gap passes into these energies. This capture is at the level (0/−1), 1.19 eV above the valence-band top and 1.33 eV below the conduction-band bottom. That isn't among the levels above, since the state at a charge of −1 misses being stable by 0.23 eV where it comes nearest. In that state, with one unpaired electron and 45% of the atoms' spin on one Sn, one O atom nearby moves 1.2 Å, and then has 1 Ti at 1.78 Å and 1 Sn at 2.07 Å, while one other O atom moves 0.7 Å towards the site.", "At a charge of +2 at least one starting structure didn't settle, or rearranged the whole cell, and is left out. At a charge of −2 or above, the vacancy's holes can bond the anions around it in many ways. So further starting structures brought those anions together, or moved one towards the empty site. The most promising new structures, if any, were also relaxed in r²SCAN, and count where it finds them clearly lower. A still lower one isn't ruled out.", "These further numbers aren't settled. A state at a charge of +1 isn't counted, since the whole cell rearranged. If it is counted, then by r²SCAN's own states, at +2, +1, 0, −1, −2, −3 and −4, without the trapped one, (+1/0) lies 0.72 eV above the valence-band top."], "on_the_method": {"known_error": "This sort of defect wasn't checked systematically, but donors' levels deeper than 0.1 eV were 0.4 eV from measured ones on average, and anion vacancies' 0.6 eV; formation energies were 0.5 eV off for Schottky and Frenkel pairs, nearly all in halides, and a like calculation of neutral oxygen vacancies was 0.8 eV off."}}, "run_times": {"this_property": ["Our DFT code, r²SCAN single point (22 atoms, 36 k-points): 12 s on 4 vCPUs (AMD EPYC).", "Our DFT code, HSE06 single point with band energies (22 atoms, 36 k-points, bands at 6 k-points): 2.9 min on 16 vCPUs (AMD EPYC).", "Our DFT code, r²SCAN single point with band energies (22 atoms, 80 k-points, bands at 4 k-points): 16 s on 4 vCPUs (AMD EPYC).", "Our DFT code, r²SCAN DFPT Γ-point phonons, permittivity and Born charges with their ground state (22 atoms, 60 k-points, further k-points of its own for the field's response): 73 s on 16 vCPUs (AMD EPYC).", "pydefect, finite-size charge corrections, 55 runs: 2 to 7 s each on 4 vCPUs, summing to 2.5 min.", "Its runs, timed or not, include those on the perfect crystal, and any on an element, but not those behind its hull of competing phases."]}}